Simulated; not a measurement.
{"material": "amorphous SiO₂/largely crystalline HfO₂ with an oxide layer of 50% Al and 50% Eu", "family": "dipole layers between amorphous silica and largely crystalline hafnia", "design": {"dopant": "Eu", "codopant": "Al", "share": 50}, "added_cations_1e14_per_cm2": {"Al": 3.63, "Eu": 3.63}, "method": "Learned potentials made this structure. NEP89 quenched the two films, and PET-MAD relaxed them, and then, with every mass set to 25 u, melted the middle of the stack at 5000 K, held it at 3200 K for 4.5 ps, cooled it to 1400 K in 9 ps and then to 100 K, and relaxed it. r²SCAN in VASP at 420 eV (PAW, Γ point, dipole correction) then relaxed it for up to 12 steps, towards 0.12 eV/Å. Atoms tagged 0 stayed where the potentials put them, and those tagged 2 moved as one body. A threshold shift is the vacuum step of a blank, which is the same stack with a layer of HfO₂, less this stack's. The learned potential is poor for open 4f shells, so it melted Y in place of Eu, and only the DFT relaxation tells the two apart. There Eu is trivalent, with its 4f electrons held in the core, so their levels are left out of the gap. Our DFT code has no PAW file of Eu, Gd or Yb with 4f in the core, so VASP calculated these cells. The undoped ones are our DFT code's.", "check_against_measurements": "This method missed its check: for six elements, differences between mean shifts were 0.32 V off, where 0.25 was allowed and predicting no change gives 0.44. That supports a large change's direction, and not its size. The other quantities are unchecked. Measured with Al alone, in other stacks: +40 mV for each 10¹⁴/cm² (Suarez-Segovia et al., IEEE Electron Device Letters), and +0.12 V for 0.56 nm of its oxide (Zheng et al., IEEE Transactions on Electron Devices, 2022). No measured shift was compared for Eu.", "limits": "There is no silicon channel, gate metal or fixed charge, and the layer was put at the interface by hand. The potentials have no explicit long-range electrostatics. PET-MAD's energies favour large dipoles more than r²SCAN's do, so it probably exaggerates differences between layers. The slab's free faces can set its gap. The melt's height is fixed by an assumed volume for each oxide, which the added thickness mostly repeats.", "note": "This is one small glass. Its step scatters from glass to glass by 0.6 to 1.2 V, depending on the layer, so only the mean of many is a prediction. A state's shares are of its weight inside VASP's PAW spheres, and another division would give other shares.", "zero_of_the_shifts": "The blank only adds HfO₂ to HfO₂, which should shift nothing, yet its vacuum step lies 0.26 ± 0.05 V from that of the stack with no layer, for an unknown cause. So the zero of these shifts is unsure by about that much, and those from the blank were mostly more negative than the measured ones. This layer's mean shift is negative from the blank and positive from the stack with no layer, so the calculation doesn't show which way it moves a threshold.", "threshold_shift_of_all_cells_V": {"mean": -0.202, "standard_error": 0.072, "cells": 128, "mean_from_the_stack_with_no_layer": 0.062}, "r2SCAN": {"vacuum_step_hafnia_less_silica_eV": -2.057, "slab_gap_eV": 4.162, "highest_filled_state_shares": {"O": 0.95, "Si": 0.01, "Hf": 0.0, "Eu": 0.03, "Al": 0.0}, "lowest_empty_state_shares": {"O": 0.14, "Si": 0.0, "Hf": 0.85, "Eu": 0.01, "Al": 0.0}, "threshold_shift_V": 0.556, "largest_force_left_eV_per_angstrom": 1.017, "dopants": {"Al": {"effective_coordination_number": 4.31, "oxygen_bond_angstrom": 1.825, "share_of_its_oxygens_on_Si": 0.5, "share_of_its_oxygens_on_Hf": 0.43}, "Eu": {"effective_coordination_number": 5.35, "oxygen_bond_angstrom": 2.29, "share_of_its_oxygens_on_Si": 0.4, "share_of_its_oxygens_on_Hf": 0.75}}, "Si_O_Si_bridges": 40, "oxygens_on_one_Si": 16, "O_O_bonds": 0}, "structure_from_the_learned_potentials": {"cell_angstrom": [10.5, 10.5, 29.0], "elements": "O Si O O O O Si O O O Si O O O Si O O Si O Si O Si O O O Si O Si Si O Si Si O O O O Si O O O O O Si O O O O O Si Si Si Si O O O O O O O O Si O O Si Si Si O O Si O Si O O Hf O Hf Hf Hf Hf O Hf O Hf Hf O O Hf O Hf O Hf O Hf O O Hf O O O Hf O Hf O O O O O O O O O O Hf O O O O O O O O O O O Hf Hf Hf O Hf O O Hf O O O O Hf O Hf O Hf O O O Eu O O Al Al O O O Al O Eu Eu O O Eu O Al O O O", "tags": "01010000100110100100010101110100001000111101111011010101101111101001001111221122122112121211222211111221222112212122211112221221111212111222212111111111111111111111", "positions_angstrom": [[2.121, 7.28, 5.284], [6.36, 8.581, 10.037], [10.264, 1.556, 8.019], [5.67, 1.221, 15.055], [2.691, 8.242, 7.773], [8.355, 8.876, 6.838], [4.831, 10.38, 6.168], [0.05, 10.174, 6.058], [8.159, 4.942, 15.852], [6.27, 8.581, 8.406], [0.687, 0.964, 6.795], [2.766, 3.801, 12.369], [1.383, 2.525, 10.046], [10.127, 7.461, 5.655], [1.102, 10.038, 12.635], [0.096, 8.623, 8.071], [5.405, 4.219, 6.434], [5.966, 5.53, 10.123], [1.073, 3.748, 7.624], [0.381, 2.865, 8.778], [3.674, 9.359, 5.589], [8.573, 4.17, 10.382], [3.021, 3.514, 5.761], [6.508, 7.043, 10.499], [0.8, 4.905, 5.3], [4.924, 0.051, 14.155], [8.355, 5.604, 13.373], [6.451, 2.55, 15.539], [0.868, 6.426, 5.868], [8.472, 10.423, 13.141], [1.425, 3.586, 6.048], [3.498, 0.993, 8.39], [4.831, 1.484, 5.694], [4.603, 10.494, 7.76], [8.838, 7.924, 12.383], [6.742, 6.724, 6.677], [9.913, 8.779, 6.608], [4.023, 2.496, 7.992], [3.598, 0.81, 10.006], [1.46, 5.013, 10.497], [10.354, 9.892, 11.536], [8.303, 2.997, 11.42], [6.857, 8.356, 6.92], [4.956, 9.176, 10.628], [5.094, 4.995, 11.333], [9.624, 3.705, 9.271], [7.185, 4.554, 9.726], [1.055, 6.288, 7.486], [1.628, 6.452, 11.218], [9.018, 3.561, 16.187], [1.317, 7.613, 8.376], [9.254, 6.374, 12.31], [0.813, 2.128, 5.645], [0.774, 0.847, 13.6], [2.126, 0.716, 7.538], [0.763, 9.65, 20.151], [0.34, 3.374, 12.351], [6.137, 9.443, 5.924], [7.654, 9.446, 10.661], [1.337, 7.474, 9.996], [3.989, 10.319, 11.252], [0.458, 6.394, 12.538], [4.85, 0.383, 12.546], [5.452, 5.758, 7.047], [8.78, 9.448, 11.852], [3.242, 7.932, 6.256], [4.287, 6.706, 6.44], [5.626, 9.193, 14.627], [4.372, 2.923, 6.449], [5.309, 5.519, 8.654], [1.571, 3.598, 11.265], [9.165, 5.611, 10.914], [2.523, 9.74, 18.262], [5.986, 8.206, 19.636], [2.54, 3.283, 21.695], [4.29, 4.697, 22.181], [0.65, 0.227, 18.476], [9.701, 3.183, 19.518], [4.29, 9.945, 22.194], [6.044, 5.809, 21.901], [2.611, 8.294, 19.65], [9.539, 3.28, 21.699], [0.79, 4.695, 22.181], [4.33, 0.411, 18.395], [4.416, 4.442, 20.038], [2.54, 0.557, 21.898], [9.477, 7.924, 19.515], [4.289, 8.571, 23.666], [2.149, 1.172, 15.488], [7.786, 3.322, 23.654], [1.285, 7.095, 14.802], [6.235, 1.477, 18.507], [9.541, 2.029, 23.283], [2.539, 8.531, 21.711], [4.286, 3.325, 23.652], [0.791, 9.943, 22.194], [9.255, 1.365, 18.84], [7.62, 7.146, 19.764], [3.375, 10.476, 14.624], [1.21, 4.084, 14.077], [1.115, 2.011, 19.283], [7.792, 4.695, 22.184], [0.79, 6.129, 23.712], [7.881, 2.345, 16.425], [4.291, 0.886, 23.711], [6.037, 3.285, 21.697], [6.038, 8.533, 21.711], [9.547, 9.39, 18.164], [9.408, 6.605, 17.933], [0.791, 0.885, 23.713], [0.793, 3.324, 23.652], [0.778, 4.458, 19.981], [2.54, 7.276, 23.29], [3.218, 1.402, 17.114], [7.796, 6.129, 23.714], [9.54, 0.552, 21.903], [6.042, 0.558, 21.9], [0.541, 0.376, 16.409], [2.686, 4.376, 17.823], [9.97, 3.025, 14.961], [4.26, 7.239, 19.346], [9.541, 5.807, 21.896], [9.538, 8.529, 21.71], [4.29, 6.13, 23.71], [5.881, 3.14, 19.667], [7.789, 9.943, 22.196], [6.04, 2.033, 23.282], [2.267, 6.995, 16.478], [2.612, 3.38, 19.518], [7.776, 3.877, 19.861], [2.65, 5.597, 14.178], [2.541, 2.034, 23.28], [5.815, 9.393, 17.8], [2.539, 5.81, 21.896], [0.966, 7.175, 19.426], [4.09, 1.96, 19.67], [7.793, 0.186, 18.184], [7.79, 0.884, 23.716], [9.542, 7.276, 23.29], [0.79, 8.571, 23.666], [6.042, 7.278, 23.292], [4.366, 9.727, 20.105], [7.786, 8.569, 23.668], [9.825, 7.645, 15.446], [9.641, 9.755, 15.069], [0.432, 5.35, 15.425], [2.509, 3.104, 15.142], [3.984, 5.312, 12.656], [6.458, 8.876, 16.107], [2.513, 9.927, 11.853], [7.12, 3.181, 14.168], [7.812, 10.027, 16.253], [6.994, 4.975, 14.251], [9.851, 3.81, 17.569], [9.035, 2.132, 13.082], [0.909, 5.699, 17.749], [0.986, 8.875, 13.792], [7.008, 7.268, 16.25], [3.861, 4.912, 15.958], [3.024, 6.67, 11.926], [8.615, 6.652, 16.368], [5.248, 5.309, 14.082], [5.522, 3.557, 16.376], [7.583, 9.754, 19.967]]}, "structure_after_r2SCAN": {"cell_angstrom": [10.5, 10.5, 29.0], "elements": "O Si O O O O Si O O O Si O O O Si O O Si O Si O Si O O O Si O Si Si O Si Si O O O O Si O O O O O Si O O O O O Si Si Si Si O O O O O O O O Si O O Si Si Si O O Si O Si O O Hf O Hf Hf Hf Hf O Hf O Hf Hf O O Hf O Hf O Hf O Hf O O Hf O O O Hf O Hf O O O O O O O O O O Hf O O O O O O O O O O O Hf Hf Hf O Hf O O Hf O O O O Hf O Hf O Hf O O O Eu O O Al Al O O O Al O Eu Eu O O Eu O Al O O O", "tags": "01010000100110100100010101110100001000111101111011010101101111101001001111221122122112121211222211111221222112212122211112221221111212111222212111111111111111111111", "positions_angstrom": [[2.121, 7.28, 5.284], [6.455, 8.506, 10.002], [10.264, 1.556, 8.019], [5.754, 0.86, 14.995], [2.691, 8.242, 7.773], [8.355, 8.876, 6.838], [4.831, 10.38, 6.168], [0.05, 10.174, 6.058], [8.324, 4.356, 15.721], [6.27, 8.581, 8.406], [0.687, 0.964, 6.795], [2.848, 3.598, 12.264], [1.445, 2.424, 9.948], [10.127, 7.461, 5.655], [1.321, 9.714, 12.53], [0.096, 8.623, 8.071], [5.405, 4.219, 6.434], [5.996, 5.486, 10.092], [1.073, 3.748, 7.624], [0.381, 2.865, 8.778], [3.674, 9.359, 5.589], [8.585, 4.284, 10.326], [3.021, 3.514, 5.761], [6.496, 6.99, 10.528], [0.8, 4.905, 5.3], [4.981, -0.26, 14.084], [8.642, 5.335, 13.446], [6.506, 2.209, 15.452], [0.868, 6.426, 5.868], [8.525, 10.351, 12.886], [1.425, 3.586, 6.048], [3.498, 0.993, 8.39], [4.831, 1.484, 5.694], [4.603, 10.494, 7.76], [8.874, 7.825, 12.551], [6.742, 6.724, 6.677], [9.913, 8.779, 6.608], [4.023, 2.496, 7.992], [3.644, 0.796, 10.006], [1.529, 4.906, 10.452], [10.515, 9.551, 11.509], [8.172, 3.19, 11.39], [6.857, 8.356, 6.92], [5.15, 9.216, 10.624], [5.211, 4.845, 11.312], [9.681, 3.708, 9.337], [7.28, 4.671, 9.54], [1.055, 6.288, 7.486], [1.723, 6.34, 11.18], [9.14, 2.975, 15.959], [1.317, 7.613, 8.376], [9.385, 6.278, 12.361], [0.813, 2.128, 5.645], [1.103, 0.563, 13.444], [2.126, 0.716, 7.538], [0.812, 8.776, 19.674], [0.394, 3.201, 12.23], [6.137, 9.443, 5.924], [7.865, 9.234, 10.504], [1.392, 7.391, 9.989], [4.077, 10.259, 11.187], [0.569, 6.292, 12.487], [4.776, 0.315, 12.57], [5.452, 5.758, 7.047], [8.905, 9.256, 11.739], [3.242, 7.932, 6.256], [4.287, 6.706, 6.44], [5.664, 8.8, 14.265], [4.372, 2.923, 6.449], [5.309, 5.519, 8.654], [1.638, 3.469, 11.172], [9.177, 5.708, 10.882], [2.546, 8.97, 17.791], [6.012, 7.28, 19.152], [2.583, 2.329, 21.2], [4.333, 3.744, 21.686], [0.69, -0.52, 18.103], [9.745, 2.295, 19.163], [4.333, 8.991, 21.7], [6.087, 4.856, 21.406], [2.631, 7.418, 19.084], [9.582, 2.326, 21.204], [0.833, 3.741, 21.686], [4.334, -0.441, 17.996], [4.436, 3.511, 19.56], [2.583, -0.396, 21.404], [9.485, 7.199, 19.068], [4.332, 7.617, 23.171], [2.171, 0.826, 15.342], [7.829, 2.368, 23.159], [1.463, 6.768, 14.734], [6.242, 0.578, 18.009], [9.584, 1.075, 22.788], [2.582, 7.578, 21.216], [4.33, 2.372, 23.157], [0.834, 8.989, 21.7], [9.218, 0.568, 18.376], [7.647, 6.274, 19.217], [3.531, 10.09, 14.806], [1.365, 3.724, 13.963], [1.02, 1.121, 19.138], [7.835, 3.741, 21.689], [0.833, 5.176, 23.217], [8.019, 1.761, 16.037], [4.334, -0.068, 23.216], [6.08, 2.331, 21.202], [6.081, 7.579, 21.216], [9.63, 8.672, 17.702], [9.485, 6.051, 17.442], [0.834, -0.069, 23.218], [0.836, 2.37, 23.157], [0.844, 3.558, 19.566], [2.583, 6.322, 22.795], [2.961, 0.933, 17.237], [7.839, 5.175, 23.22], [9.583, -0.402, 21.408], [6.085, -0.396, 21.406], [0.556, -0.034, 16.116], [2.731, 3.653, 17.534], [10.177, 2.585, 14.759], [4.293, 6.34, 18.719], [9.584, 4.854, 21.402], [9.581, 7.575, 21.215], [4.333, 5.177, 23.215], [5.935, 2.328, 19.076], [7.832, 8.989, 21.702], [6.084, 1.079, 22.787], [2.348, 6.49, 16.498], [2.673, 2.346, 19.004], [7.802, 3.021, 19.44], [2.756, 5.266, 14.135], [2.584, 1.08, 22.785], [5.888, 8.442, 17.33], [2.582, 4.856, 21.401], [0.934, 6.359, 19.199], [4.249, 1.028, 19.374], [7.83, -0.685, 17.788], [7.834, -0.07, 23.221], [9.585, 6.322, 22.795], [0.833, 7.617, 23.171], [6.085, 6.324, 22.797], [4.397, 8.8, 19.589], [7.828, 7.616, 23.173], [10.006, 7.29, 15.111], [9.695, 9.398, 14.714], [0.464, 5.019, 15.198], [2.65, 2.716, 15.025], [4.077, 5.104, 12.639], [6.526, 8.104, 15.612], [2.663, 9.625, 11.668], [6.964, 3.029, 14.103], [7.831, 9.259, 15.859], [7.067, 4.91, 14.282], [9.981, 3.082, 17.315], [8.888, 2.055, 12.923], [0.91, 4.905, 17.566], [1.289, 8.57, 13.708], [7.138, 6.458, 15.43], [4.02, 4.668, 16.032], [3.122, 6.478, 11.913], [8.918, 6.064, 15.802], [5.304, 5.1, 14.055], [5.695, 3.056, 16.606], [7.676, 8.805, 19.512]]}, "run_times": ["melt and quench of 2 cells with the learned potential PET-MAD, 64 runs (164 atoms): 2,429 to 6,359 s each on 4 vCPUs (AMD EPYC, Intel Xeon).", "r²SCAN relaxation in VASP, 128 runs (164 atoms): 1,006 to 4,947 s each on 16 vCPUs (AMD EPYC, Intel Xeon).", "HSE06 single point in VASP, 4 runs (164 atoms): 1,212 to 1,855 s each on 16 vCPUs (AMD EPYC)."]}